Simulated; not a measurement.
{"material": "amorphous Ta₅₄Hf₂₅Zr₂₁ oxide", "nominal_atomic_percent": {"Hf": 7.65, "O": 69.42, "Ta": 16.51, "Zr": 6.42}, "how_its_cells_were_made": "The learned potential PET-MAD-S 1.6 cooled 6 melts of about 99 atoms (starting temperature 4300 to 4500 K) at 95 to 99 K/ps, with its pressure corrected to DFT's, to 45% of their starting temperature, and then to 300 K in a few ps. VASP, in r²SCAN+rVV10 without spin, then relaxed each glass's atoms and volume at 0 K. Springs kept the hot anions from pairing. So fast a quench leaves more disorder than a real glass has, and the composition may really crystallise or unmix.", "cell": "Number 6 of 6. One cell's values scatter about the glass's.", "atoms_in_the_cell": {"Hf": 7, "O": 71, "Ta": 18, "Zr": 6}, "structure": {"method": "A learned potential's quench, last relaxed in r²SCAN+rVV10 by our DFT code.", "cubic_cell_side_angstrom": 11.174, "positions_angstrom": {"Hf": [[4.62, 2.63, 5.02], [5.84, 5.56, 8.86], [10.58, 2.69, 8.71], [10.06, 4.26, 3.73], [0.79, 10.0, 3.48], [1.81, 0.48, 9.17], [3.11, 3.52, 9.67]], "O": [[3.53, 1.49, 9.59], [2.35, 3.97, 7.78], [3.9, 4.37, 5.47], [8.4, 8.29, 4.07], [4.57, 0.82, 7.24], [4.11, 8.39, 3.79], [1.22, 2.44, 9.5], [10.77, 1.74, 6.88], [5.88, 2.79, 3.48], [7.38, 9.18, 0.32], [4.65, 0.29, 4.68], [6.35, 8.95, 5.78], [10.89, 0.16, 4.97], [8.31, 7.06, 6.55], [6.44, 1.9, 0.79], [3.07, 7.24, 5.76], [4.96, 3.86, 9.11], [7.69, 4.02, 10.94], [10.78, 0.4, 9.04], [7.68, 5.21, 8.29], [8.37, 0.48, 0.14], [5.7, 6.62, 4.98], [6.71, 10.24, 8.38], [3.17, 5.33, 10.61], [6.0, 7.58, 7.97], [11.11, 8.95, 5.03], [1.24, 1.33, 3.46], [8.9, 3.84, 5.45], [6.42, 1.5, 9.44], [1.89, 6.53, 8.0], [5.52, 4.39, 1.32], [1.31, 8.08, 3.01], [8.5, 2.41, 8.32], [6.04, 6.23, 10.71], [1.39, 10.78, 10.9], [0.56, 9.32, 8.12], [10.32, 4.59, 8.19], [8.41, 0.99, 5.47], [4.0, 9.34, 6.78], [0.38, 3.45, 5.02], [9.79, 2.3, 10.53], [4.87, 10.48, 11.05], [4.76, 0.63, 2.08], [4.36, 5.98, 7.42], [6.26, 2.82, 6.25], [10.17, 6.17, 4.3], [9.56, 2.28, 3.16], [6.33, 6.69, 2.13], [1.62, 5.68, 4.88], [0.53, 4.07, 2.43], [8.7, 6.65, 0.63], [10.41, 10.79, 2.39], [2.62, 10.18, 1.92], [7.69, 0.15, 2.82], [0.58, 1.66, 0.99], [10.16, 9.43, 11.04], [3.23, 10.13, 9.24], [3.15, 2.92, 0.75], [3.32, 5.91, 2.56], [2.48, 10.33, 4.52], [3.41, 2.74, 3.19], [5.82, 9.61, 2.61], [1.66, 0.16, 7.03], [10.41, 6.87, 9.68], [1.83, 8.19, 10.39], [8.44, 4.68, 2.51], [3.94, 8.12, 0.7], [2.78, 1.86, 5.66], [8.34, 7.96, 8.96], [9.08, 9.6, 6.74], [10.67, 7.09, 7.05]], "Ta": [[0.82, 7.66, 8.92], [3.44, 10.98, 6.2], [0.93, 1.79, 5.34], [9.33, 6.19, 8.12], [8.78, 8.24, 10.81], [4.1, 10.33, 3.18], [7.81, 2.19, 10.47], [3.04, 9.57, 11.14], [2.56, 6.99, 3.83], [1.67, 2.67, 2.08], [9.22, 0.61, 3.68], [2.66, 5.32, 6.53], [9.74, 7.66, 5.29], [4.87, 7.58, 6.35], [7.4, 8.88, 7.38], [7.39, 5.35, 1.16], [8.05, 2.56, 6.44], [4.93, 2.65, 1.88]], "Zr": [[5.07, 0.14, 9.11], [6.46, 7.94, 3.67], [6.57, 10.94, 1.14], [10.71, 10.69, 7.07], [4.31, 6.15, 0.76], [10.51, 0.34, 0.1]]}}, "density": {"method": "The volume that VASP's r²SCAN+rVV10 gave after the learned potential's quench.", "known_error": "It was 4% from the measured density (root mean square) in 45 oxide glasses and dense films.", "g_per_cm3": 7.37}, "thermal_conductivity": {"method": "Calculated by the harmonic theory of Allen and Feldman, in r²SCAN+rVV10 without spin, by our plane-wave PAW DFT code. That relaxed the cell's atoms again at its volume, to 0.003 eV/Å, and found its force constants by perturbation theory, at 500 eV and Γ. They were interpolated to 4×4×4 wavevectors, with the long-ranged forces of the Born charges. A mode's diffusivity sums its couplings to the others by the heat flux, and we gave that sum's delta function a Gaussian's standard deviation of 1.1 meV, which is four spacings of the lower half of the modes. The modes have Bose–Einstein statistics, and the structure is frozen at every temperature. Anharmonicity, the long free paths of sound waves, any electrons' heat and a film's interfaces are left out.", "known_error": "It usually reads low, and it failed its check on films. For about 55 bulk oxide glasses at room temperature, it gave a median 0.8 of the measured value, and 0.65 to 1.1 for eight in ten. About a quarter of those were measured as diffusivities, which we multiplied by our own heat capacities. For 19 oxide and nitride films the median was 0.8 too, but that range was 0.5 to 1.6, and it predicted the changes between one laboratory's films no better than assuming none. In–Zn and In–Ga–Zn oxides read 0.45 to 0.75, and no oxide of Hf or Zr could be checked. Other temperatures are nearly unchecked, and the cold values can be much lower still, as Si₃N₄'s was at 100 K.", "at_300_k_w_per_m_k": 0.696, "along_x_y_and_z_at_300_k_w_per_m_k": [0.709, 0.709, 0.669], "by_temperature_w_per_m_k": {"100 K": 0.356, "150 K": 0.481, "200 K": 0.573, "250 K": 0.643, "300 K": 0.696, "400 K": 0.767, "500 K": 0.809, "600 K": 0.836}}, "dielectric_response": {"method": "Perturbation theory in r²SCAN+rVV10 by our DFT code, on a shifted 2×2×2 mesh, with the ions' part from the harmonic modes at Γ. One soft mode can dominate that part in a cell.", "known_error": "These weren't themselves checked against measurements. In 356 oxide cells both constants were a median 2% above those of a method in VASP, whose static constant erred by about 25% against measured oxides. That one was 1.6 to 1.8 times too high for five of nine films with much La or Zr, and only 0.4 to 0.6 of the four highest measured constants, those of Nb₂O₅, SrTa₂O₆, LaLuO₃ and a bismuth borate.", "electronic_dielectric_constant": 4.2, "static_dielectric_constant": 16.9, "mean_born_charges_e": {"Hf": 5.33, "O": -2.43, "Ta": 5.67, "Zr": 5.54}}, "run_times": ["r²SCAN+rVV10 relaxation, perturbation theory with a field and Allen–Feldman sums in our DFT code (102 atoms): 667 s on 16 vCPUs (AMD EPYC)."]}